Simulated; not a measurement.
{"formula": "Cs2Zn2S3", "space_group": "C2/m", "property": "spin–orbit splittings at the band edges", "method": {"name": "r²SCAN with spin–orbit coupling", "program": "dft", "known_error": "In our tests on 11 semiconductors with no atom heavier than tellurium, r²SCAN's split-off energies were typically 5% under the measured ones (in Carrier and Wei, arXiv:cond-mat/0403409), while its gaps are usually too narrow, and its spin splittings have had only one test against measurement (Sakano et al., arXiv:1205.3005)."}, "notes": ["The bands, and so the gap, were made self-consistent with spin–orbit coupling, with no atom moved.", "The crystal has an inversion, which with time reversal keeps every level twofold, so no band's spins are split.", "Coordinates of k are in the reciprocal axes of the conventional cell.", "The remaining notes are on the crystal's structure and ground state.", "The gap in r²SCAN+rVV10 is typically 20 to 30% too narrow, by our tests."], "values": {"r²SCAN_gap_without_the_coupling_eV": 2.47, "r²SCAN_gap_with_the_coupling_eV": 2.47, "valence_top_at": "zone-boundary point k = (1, 0, −0.5)", "conduction_bottom_at": "Γ", "valence_spin_splitting_meV": 0, "valence_spin_splitting_coefficient_α_eV_Å": 0, "conduction_spin_splitting_meV": 0, "conduction_spin_splitting_coefficient_α_eV_Å": 0}, "structure": {"cell": {"a": 13.152, "b": 4, "c": 8.559, "beta": 123.6}, "sites": [["Cs", "4i", 0.4259, 0, 0.644], ["Zn", "4i", 0.1919, 0, 0.064], ["S", "2a", 0, 0, 0], ["S", "4i", 0.1951, 0, 0.7826]], "relaxed_in": "r²SCAN+rVV10", "starting_structure": "a calculated one from the Alexandria database"}, "ground_state": {"method": "r²SCAN+rVV10", "program": "dft", "energy_above_hull_meV_per_atom": 53, "magnetic_order": "none"}, "notes_on_the_results": {"notes": ["Without the coupling, neither edge is a threefold level that lies clear of the other bands, so no split-off energy is given."]}, "run_times": {"this_property": ["r²SCAN single point, 2 runs (7 atoms): 4 s (48 k-points) and 12 s (216 k-points) on 4 vCPUs (Intel Xeon).", "r²SCAN single point with band energies, 2 runs (7 atoms, 48 k-points): 6 s (bands at 32 k-points) and 13 s (bands at 106 k-points) on 4 vCPUs (Intel Xeon).", "r²SCAN+SOC single point with band energies (7 atoms, 48 k-points, with a search for the band edges over many further k-points): 12 s on 16 vCPUs (Intel Xeon).", "Together these used 5.5 vCPU-minutes."]}}